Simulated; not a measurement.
{"formula": "BiPt3O6", "space_group": "Cmmm", "property": "plasma frequency and Fermi velocity", "method": {"name": "r²SCAN", "program": "The DFT code and BoltzTraP2 26.3.1", "known_error": "In our tests on 28 metals, its plasma frequencies missed the measured ones by 13% in the median and were mostly too high, most of all in the magnets Fe and FeSn, at 1.7 and 2.6 times the measured."}, "notes": ["BoltzTraP2 interpolated the bands from 275 irreducible k-points. The sums over the Fermi surface are at 300 K, without spin–orbit coupling. The plasma frequency is Drude's, unscreened. All electrons are taken to have one mean free path λ, which isn't calculated. Correlations that make electrons heavier are left out."], "structure": {"cell": {"a": 7.193, "b": 10.241, "c": 3.446}, "sites": [["Bi", "2a", 0, 0, 0], ["Pt", "2b", 0.5, 0, 0], ["Pt", "4f", 0.25, 0.25, 0.5], ["O", "4j", 0, 0.1622, 0.5], ["O", "8p", 0.2033, 0.3671, 0]], "relaxed_in": "r²SCAN", "starting_structure": "a calculated one from the Alexandria database"}, "values": {"plasma_frequency_eV": 2.36, "rms_fermi_velocity_1e5_m_per_s": 3.3, "resistivity_times_mean_free_path_1e-16_ohm_m2": 31.4, "lowest_plasma_frequency_eV": 1.58, "highest_plasma_frequency_eV": 3.32, "resistivity_times_mean_free_path_along_best_axis_1e-16_ohm_m2": 16.7, "resistivity_times_mean_free_path_along_worst_axis_1e-16_ohm_m2": 69.1}, "ground_state": {"method": "r²SCAN", "program": "dft", "energy_above_hull_meV_per_atom": 93, "magnetic_order": "none"}, "notes_on_the_results": {"notes": ["The plasma frequency is 3.32 eV along c, 1.78 along a and 1.58 along b, with a root mean square of 2.36. On their own k-mesh, these sums have 0.25 states per eV and atom at the Fermi level.", "The resistivity times λ is 16.7 × 10⁻¹⁶ Ω m² along c, 47.1 along a and 69.1 along b, with a harmonic mean of 31.4."]}, "run_times": {"this_property": ["r²SCAN single point with band energies (10 atoms, 336 k-points, bands at 112 k-points): 18 s on 4 vCPUs (AMD EPYC).", "r²SCAN single point with band energies, 2 runs (10 atoms, 336 k-points): 9 s (bands at 275 k-points) and 11 s (bands at 320 k-points) on 16 vCPUs (AMD EPYC).", "BoltzTraP2, band interpolation and Boltzmann transport, 2 runs (10 atoms, 4 bands): 3 s (112 irreducible k-points) and 4 s (275 irreducible k-points) on 4 vCPUs (AMD EPYC).", "Together these used 7.0 vCPU-minutes."]}}